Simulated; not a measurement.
{"formula": "LiSrAl3N4", "space_group": "P-1", "property": "band gap", "method": {"name": "HSE06, without phonons or spin–orbit coupling, but for the values that name the coupling", "program": "dft"}, "notes": ["HSE06's band edges were sought on its k-mesh, at points where the ground state's bands lie at or near their edges, and where its own levels pointed to a narrower gap. So a place that symmetry doesn't fix is usually taken from those bands, and is only rough.", "Coordinates of k are in the reciprocal axes of the conventional cell."], "values": {"band_gap_eV": 4.09, "gap_type": "indirect", "valence_top_at": "near k = (0.13, 0.33, 0.5)", "conduction_bottom_at": "zone-boundary point k = (0.5, 0.5, 0.5)", "least_direct_gap_eV": 4.39, "least_direct_gap_at": "near k = (0.22, 0.39, 0.54)", "band_gap_with_spin_orbit_eV": 4.09}, "measured": ["Measured: band gap 4.7 eV.", "Measured: optical gap 4.7 eV."], "structure": {"cell": {"a": 5.838, "b": 7.473, "c": 9.917, "alpha": 83.63, "beta": 76.83, "gamma": 79.59}, "sites": [["Li", "2i", 0.0313, 0.1738, 0.3881], ["Li", "2i", 0.2897, 0.3203, 0.8552], ["Sr", "2i", 0.4762, 0.1159, 0.1283], ["Sr", "2i", 0.4957, 0.366, 0.3727], ["Al", "2i", 0.031, 0.939, 0.1244], ["Al", "2i", 0.0524, 0.4543, 0.6232], ["Al", "2i", 0.0635, 0.7035, 0.8669], ["Al", "2i", 0.3216, 0.057, 0.6003], ["Al", "2i", 0.325, 0.5597, 0.1019], ["Al", "2i", 0.3318, 0.7915, 0.3525], ["N", "2i", 0.1144, 0.4171, 0.2202], ["N", "2i", 0.1263, 0.145, 0.9957], ["N", "2i", 0.1507, 0.6324, 0.4716], ["N", "2i", 0.1589, 0.9093, 0.7387], ["N", "2i", 0.3018, 0.7908, 0.1674], ["N", "2i", 0.331, 0.2952, 0.6438], ["N", "2i", 0.3373, 0.0228, 0.4117], ["N", "2i", 0.3488, 0.5686, 0.9075]], "relaxed_in": "r²SCAN", "starting_structure": "a calculated one from the Materials Project"}, "ground_state": {"method": "r²SCAN", "program": "dft", "energy_above_hull_meV_per_atom": 0, "band_gap_eV": 3.45, "magnetic_order": "none"}, "notes_on_the_results": {"notes": ["Spin–orbit coupling doesn't change the gap in r²SCAN on this structure, and so is taken not to change HSE06's."], "on_the_method": {"known_error": "In our tests on crystals other than halides to which it gave 4 to 6 eV, HSE06 missed 14 measured band gaps by 0.4 eV on average, nearly always too narrow, and 28 edges of absorption by as much, either way."}}, "run_times": {"this_property": ["HSE06 single point with band energies (36 atoms, 18 k-points, bands at 8 k-points): 43 s on 16 vCPUs (Intel Xeon).", "r²SCAN+SOC single point with band energies (36 atoms, 30 k-points, with a search for the band edges over many further k-points): 41 s on 16 vCPUs (AMD EPYC).", "Together these used 22 vCPU-minutes.", "Of these, the runs added for a study of the band edges with spin–orbit coupling (methods run: r²SCAN+SOC) used 11 vCPU-minutes.", "A calculation may also rest on runs that weren't added for it."]}}